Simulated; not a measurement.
{"formula": "BaTa2V2O11", "space_group": "R-3m", "property": "large polarons", "method": {"name": "r²SCAN, by Fröhlich's model and Feynman's solution of it, from the band masses, the Born charges and the vibrations at Γ", "program": "dft", "known_error": "In our tests on six simple semiconductors and halides, the electrons' coupling lay within 20% of the value that follows from measurements in five (listed by Devreese, arXiv:cond-mat/0004497) and was half of it in CuCl (whose measured phonon we took from memory), and holes, edges of d or f bands and compounds of Pb, Bi or Po weren't tested."}, "notes": ["Spin–orbit coupling is left out. Where an edge is made of the levels of Ta, other than s levels, it can change that carrier's mass severalfold, and the other values change with the mass.", "Masses are in electron masses, at the polar phonons' energy from each band edge, and α is the Fröhlich coupling. The model leaves out short-range forces, which can trap a carrier whatever its α.", "Here k is in the reciprocal vectors of the cell that is given.", "The remaining notes are on the crystal's structure and ground state.", "In our tests on thirteen oxides of pentavalent V, the gap in r²SCAN was from 13% narrower than the measured one to 30% wider, and more often wider.", "With spin–orbit coupling a gap in r²SCAN is usually too narrow, so it needn't be nearer the real one than the gap without."], "caution": "Some of these results are doubtful; see the notes after them.", "values": {"electron_frohlich_coupling": null, "electron_polaron_binding_meV": null, "electron_polaron_mass_m_e": null, "hole_frohlich_coupling": null, "hole_polaron_binding_meV": null, "hole_polaron_mass_m_e": null, "mean_longitudinal_polar_phonon_meV": null}, "structure": {"cell": {"a": 5.552, "c": 28.278}, "sites": [["Ba", "3a", 0, 0, 0], ["Ta", "6c", 0, 0, 0.1307], ["V", "6c", 0, 0, 0.3984], ["O", "6c", 0, 0, 0.3404], ["O", "9d", 0.5, 0, 0.5], ["O", "18h", 0.1614, 0.8386, 0.0832]], "relaxed_in": "r²SCAN", "starting_structure": "a calculated one, made by putting other elements into a structure from the Materials Project or the Crystallography Open Database and relaxing it with the learned potential PET-OMat"}, "ground_state": {"method": "r²SCAN", "program": "dft", "energy_above_hull_meV_per_atom": 0, "magnetic_order": "none"}, "notes_on_the_results": {"notes": ["A vibration at Γ is imaginary, at 36i cm⁻¹, so the crystal would distort. That vibration's kinetic energy is 48% O and 42% Ba.", "ε∞ is 4.08. What follows is for the undistorted crystal, and leaves out any vibration that stays imaginary with the long wave's own field. By the others, 1/ε∞ − 1/ε₀, as a mean over directions, is 0.205. The longitudinal polar modes that screen most lie between 30 and 121 meV. One mean stands for them only roughly. Of all this, only ε∞ counts as a value.", "Electrons, at Γ: the conductivity mass is 1.1, and α uses ⟨√m⟩² = 1.1, over 2 bands. Summed over the polar modes, α is 3.15, and with a mean phonon of 68 meV the length √(ħ/2mω) is 7.3 Å. The polaron is bound by 222 meV, and its mass is 2.2. The bands' mixing, which is left out, would make the polaron heavier. By direction and band, the masses run from about 0.56 to 2.1 or more, so one mass stands for them only roughly. None of these numbers for the electrons counts as a value, since the crystal would distort.", "Holes, at the zone-boundary point k = (0, 0, 1.5): the conductivity mass is 2.3, and α uses ⟨√m⟩² = 2.8. Summed over the polar modes, α is 5.12, and with a mean phonon of 67 meV the length √(ħ/2mω) is 4.5 Å. The polaron is bound by 369 meV, and its mass is 28. With the band's anisotropy, the coupling is taken to add to the polaron's mass as α = 6.81 would in a round band. By direction and band, the masses run from about 1.5 to 15 or more, so one mass stands for them only roughly. The polaron's mass is unsure, since at so strong a coupling it rises steeply with any error in α, and the carrier may trap itself. Another valley at the zone-boundary point k = (0, 0.5, 1), 0.11 eV further from the gap, is left out. None of these numbers for the holes counts as a value, since the crystal would distort."]}, "run_times": {"this_property": ["r²SCAN DFPT Γ-point phonons, permittivity and Born charges with their ground state (16 atoms, 32 k-points, further k-points of its own for the field's response): 28 s on 16 vCPUs (AMD EPYC).", "r²SCAN DFPT Γ-point phonons with their ground state (16 atoms, 196 k-points): 60 s on 16 vCPUs (AMD EPYC).", "r²SCAN single point with band energies, 2 runs (16 atoms, 32 k-points, bands at 56 k-points): 5 to 7 s each on 16 vCPUs (AMD EPYC).", "r²SCAN single point with band energies, 3 runs (16 atoms, 32 k-points, bands at 5 k-points): 8 s each on 4 vCPUs (AMD EPYC), summing to 24 s.", "Together these used 28 vCPU-minutes."]}}